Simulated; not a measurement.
{"formula": "La3Cu3Sb4", "space_group": "I-43d", "property": "orbital make-up of the electronic states", "method": {"name": "r²SCAN, with Löwdin's projections of the states", "program": "our DFT code", "known_error": "In our tests on 61 crystals, our DFT code and VASP agreed within 0.05 eV on a centre and 1 point on a share nine times in ten, but another choice of orbitals often changes a share by 10 to 60% of itself, and typically moves a centre by 0.1 eV, or by 0.3 for an early metal's d and 0.7 for a metal's p."}, "notes": ["Our DFT code projects the states on free atoms' orbitals, made orthogonal by Löwdin's method, and our own script averages over energy, so counts and shares are approximate.", "A shell's centre is the mean energy of the middle 80% of its filled states, over all its element's atoms, and its marks are the means around their 10% and 90% points. Its count includes its share of the bonds, so a formally empty shell has one too.", "Energies are from the valence-band top, and states are counted down to −12 eV, or −17 for La 5d, Sb 5s and Sb 5p. A shell may have gaps between its marks, so its centre is a mean and needn't be a level. Weight in a distant band can pull a mark far out, and the centre too.", "The shares of the highest filled and the lowest empty state are means over any states that are degenerate with them. Those within 0.3 eV can differ, since a flatter band nearby can outweigh that state.", "The rest of the states lies in shells that aren't named, such as most elements' outer s, or in no orbital, as between the atoms. Most metals' empty p shells aren't projected on, so their neighbours' counts and shares take in part of that weight.", "The d shell of La is wide enough to take in part of the neighbours' states, so its weight in the filled states can be too high.", "The f shell of La is empty in the free atom, so its count is mixed in from other states, and its weight in the filled states depends much on the projection.", "r²SCAN puts the empty f levels of La too low, so their share of the lowest empty states can be too high.", "These states are calculated without spin–orbit coupling, which would split Sb 5p."], "caution": "The crystal's structure or ground state is in some doubt; see the notes after the results.", "structure": {"cell": {"a": 9.888}, "sites": [["La", "12a", 0.375, 0, 0.25], ["Cu", "12b", 0.875, 0, 0.25], ["Sb", "16c", 0.0779, 0.0779, 0.0779]], "relaxed_in": "r²SCAN", "starting_structure": "a calculated one from the Materials Project"}, "values": {"filled_shells": {"La 5d": {"electrons_per_atom": 2.2, "centre_eV": -2.59, "lower_mark_eV": null, "upper_mark_eV": -0.7}, "La 4f": {"electrons_per_atom": 0.2, "centre_eV": -1.6, "lower_mark_eV": -4.3, "upper_mark_eV": -0.3}, "Cu 3d": {"electrons_per_atom": 9.7, "centre_eV": -3.2, "lower_mark_eV": -3.8, "upper_mark_eV": -2.2}, "Sb 5s": {"electrons_per_atom": 1.6, "centre_eV": -9.21, "lower_mark_eV": -9.9, "upper_mark_eV": -5.8}, "Sb 5p": {"electrons_per_atom": 3.7, "centre_eV": -2.39, "lower_mark_eV": -4.6, "upper_mark_eV": -0.6}}, "shares_within_0.3_eV_of_the_valence_band_top_percent": {"Sb 5p": 61, "La 5d": 19, "La 4f": 8, "Cu 3d": 6, "Sb 5s": 1, "the rest": 5}, "shares_within_0.3_eV_of_the_conduction_band_bottom_percent": {"La 5d": 55, "Sb 5p": 18, "Cu 3d": 8, "La 4f": 7, "the rest": 12}, "shares_of_the_highest_filled_state_percent": {"Sb 5p": 59, "La 5d": 25, "La 4f": 8, "Cu 3d": 4, "the rest": 4}, "shares_of_the_lowest_empty_state_percent": {"La 5d": 58, "Sb 5p": 15, "Cu 3d": 10, "La 4f": 4, "the rest": 13}}, "ground_state": {"method": "r²SCAN", "program": "our DFT code", "energy_above_hull_meV_per_atom": 0, "magnetic_order": "none"}, "notes_on_the_results": {"notes": ["Part of La 5d lies far down, among the s bands, which pull its lower mark down to −7.5 eV, so that isn't given as a value.", "The remaining notes are on the crystal's structure and ground state.", "The ground state's band edges weren't searched for again with spin–orbit coupling, so its gap with that may be too wide.", "In r²SCAN, a gap as narrow as this crystal's is often half the real one, or less."]}, "run_times": {"this_property": ["Our DFT code, r²SCAN single point with density of states (20 atoms, 5×5×5 k-mesh, 8×8×8 k-mesh for the density of states): 56 s on 16 vCPUs (AMD EPYC)."]}}